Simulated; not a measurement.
{"formula": "Cs2SnICl3", "space_group": "I4mm", "property": "refractive index and optical absorption", "method": {"name": "r²SCAN+rVV10 by independent particles, moved to HSE06's gap, without excitons, local fields, phonons or spin–orbit coupling", "program": "dft", "known_error": "In our tests on 54 crystals with direct gaps over 1.2 eV, it missed the refractive index measured below the gap by 3% on average, while Abbe numbers were about a quarter too high, and absorption near the edge was often only half the measured."}, "notes": ["If p, d or f levels of I form a band edge, spin–orbit coupling mixes them, which can shrink the spread between polarisations.", "The onsets share the error of HSE06's gap. In our tests on 31 oxides and halides of Zn, Cd, Ga, In, Ge, Sn or Sb, HSE06's gap was nearly always narrower than the measured one, by 0.55 eV on average.", "If this is a halide perovskite, its gap with the coupling is far too narrow: in our tests by 0.5 eV with germanium, and in static cubic cells by 1.1 to 2.1 with tin and 1.5 with lead.", "Coordinates of k are in the reciprocal axes of the conventional cell.", "The remaining notes are on the crystal's structure and ground state.", "The gap of a halide in r²SCAN+rVV10 is typically 25 to 35% too narrow, by our tests.", "With spin–orbit coupling a gap in r²SCAN+rVV10 is usually too narrow, so it needn't be nearer the real one than the gap without."], "caution": "Some of these results are doubtful; see the notes after them.", "structure": {"cell": {"a": 5.536, "c": 18.165}, "sites": [["Cs", "2a", 0, 0, 0], ["Cs", "2a", 0, 0, 0.2682], ["Sn", "2a", 0, 0, 0.6188], ["I", "2a", 0, 0, 0.7988], ["Cl", "2a", 0, 0, 0.4703], ["Cl", "4b", 0, 0.5, 0.1243]], "relaxed_in": "r²SCAN+rVV10", "starting_structure": "a calculated one from the Open Quantum Materials Database"}, "values": {"refractive_index_at_long_wavelengths": 1.98, "electronic_permittivity": 3.91, "refractive_index_at_589_nm": 2.46, "refractive_index_at_589_nm_by_polarisation": {"across c": 2.66, "along c": 2.0}, "birefringence_at_long_wavelengths": 0.098, "birefringence_at_589_nm": 0.665, "abbe_number": null, "onset_of_direct_absorption_at_1_per_μm_eV": 2.05, "onset_above_band_gap_eV": 0.0, "onset_of_direct_absorption_at_10_per_μm_eV": 3.06, "direct_absorption_at_589_nm_per_μm": 4.6, "efficiency_of_an_ideal_solar_cell_0.5_μm_thick_by_direct_absorption_percent": 21.6}, "ground_state": {"method": "r²SCAN+rVV10", "program": "dft", "energy_above_hull_meV_per_atom": 22, "magnetic_order": "none"}, "notes_on_the_results": {"notes": ["Every transition is moved up by 0.41 eV, which makes the least direct gap 2.05 eV, as in HSE06. That is also its band gap.", "The transition across r²SCAN+rVV10's least direct gap, at the zone-boundary point k = (0.5, 0.5, 0), is allowed: its Kane energy 2|p|²/m is 3.28 eV, as a mean over polarisations (4.9 across c and 0.00 along c). Another strong transition lies only 0.11 eV higher, and isn't counted.", "Some polarisation reaches 1 per μm at 2.05 eV, and at 3.18 eV all of them do, a spread of 1.13 eV. By axis, it is first reached at 2.05 eV across c and 3.18 eV along c.", "Up to 9 eV, the mean ε₂, smoothed by 0.1 eV, has 6 peaks, of which the lowest in energy and the most prominent are 1.7 at 2.3 eV, 2.3 at 3.7 eV, 3.3 at 5.3 eV and 3.6 at 7.1 eV.", "Light of 589 nm lies above the direct gap, so the index there is the real part of a complex one, which we haven't tested and which can change fast with the wavelength. The mean index doesn't rise from 656 nm to 486, where it is 2.20 and 2.07, so it has no Abbe number.", "Sunlight (AM1.5G) offers 13.5 mA/cm² above the band gap of 2.05 eV, of which a film 500 nm thick on a mirror, with no reflection at its front, absorbs 13.4. With only the radiative loss of a perfect absorber with that gap, a film's efficiency would be 21.6%.", "Spin–orbit coupling, which is left out, narrows the least direct gap by 0.18 eV, and may move the onsets by as much. The absorption at 589 nm could then be much stronger."]}, "run_times": {"this_property": ["HSE06 single point with band energies (7 atoms, 32 k-points, bands at 1 k-point): 11 s on 16 vCPUs (AMD EPYC).", "r²SCAN+rVV10 single point with independent-particle optics (7 atoms, 75 k-points, 82 bands, k·p interpolation between the k-points): 23 s on 4 vCPUs (Intel Xeon).", "r²SCAN+rVV10 single point with independent-particle optics (7 atoms, 75 k-points, 1 k-point for the optics, 16 empty bands): 22 s on 4 vCPUs (Intel Xeon).", "Together these used 5.9 vCPU-minutes."]}}